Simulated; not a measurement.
{"series": "Responses to fields and strains: ZrO2 with n Ba on cation sites and n anion vacancies, in a cell of 32 formula units, as a (111) film at +2% strain", "what_changes": "the number n", "about": "These values are gathered from the members' own records, and the series may have further members that aren't given here. A pair of members is compared in the methods that have both. The methods disagree on it if two put it in opposite orders, each by more than any stated margin, and it's otherwise too close to tell if one is within that margin. Signs are counted likewise. A percentage is null where the mean size is within the margin. Agreement between methods doesn't show that they're right.", "quantities": [{"quantity": "the polar phase's static permittivity normal to the film", "methods_and_checks": ["DFT, for one domain at 0 K, from structures that the learned potential PET-MAD proposed. Each functional has its own relaxations. Against measurements, the static permittivity of stress-free cells in r²SCAN+rVV10 had errors of −31 to +145% (8 values) in HfO2 and its alloys and −11 to +27% (6 values) in ZrO2 and its alloys."], "members": [{"member": "n = 0 (Zr32O64)", "r²SCAN+rVV10": 26.5, "r²SCAN": 27.6, "PBEsol": 27.9, "LDA": 25.9}, {"member": "n = 1 (Zr31BaO63)", "r²SCAN+rVV10": 26.5, "r²SCAN": 27.6, "PBEsol": 28.0, "LDA": 26.0}, {"member": "n = 2 (Zr30Ba2O62)", "note": "In every method the polar cell lies 32 to 37% of the way from the pure phase to the tetragonal phase, so its piezoelectric constants can be far from an undistorted one's.", "r²SCAN+rVV10": 38.0, "r²SCAN": 33.1, "PBEsol": 32.0, "LDA": 29.6}], "agreement": {"margin": 0.3, "all methods": {"on_each_member's_sign": {"agree": 3, "disagree": 0}, "on_each_pair's_order": {"agree": 2, "disagree": 0, "too_close_to_tell": 1}}, "r²SCAN against r²SCAN+rVV10": {"on_each_member's_sign": {"agree": 3, "disagree": 0}, "on_each_pair's_order": {"agree": 2, "disagree": 0, "too_close_to_tell": 1}, "mean_difference": -0.9, "mean_absolute_difference_as_percent_of_the_mean_size": 7.8, "mean_absolute_difference_in_changes_between_members_as_percent_of_their_mean_size": 52.2}, "PBEsol against r²SCAN+rVV10": {"on_each_member's_sign": {"agree": 3, "disagree": 0}, "on_each_pair's_order": {"agree": 2, "disagree": 0, "too_close_to_tell": 1}, "mean_difference": -1.03, "mean_absolute_difference_as_percent_of_the_mean_size": 9.8, "mean_absolute_difference_in_changes_between_members_as_percent_of_their_mean_size": 65.2}, "LDA against r²SCAN+rVV10": {"on_each_member's_sign": {"agree": 3, "disagree": 0}, "on_each_pair's_order": {"agree": 2, "disagree": 0, "too_close_to_tell": 1}, "mean_difference": -3.17, "mean_absolute_difference_as_percent_of_the_mean_size": 10.4, "mean_absolute_difference_in_changes_between_members_as_percent_of_their_mean_size": 68.7}}}, {"quantity": "the polar phase's e33, in C/m²", "methods_and_checks": ["DFT, for one domain at 0 K, from structures that the learned potential PET-MAD proposed. Each functional has its own relaxations. Signs are for an axis along the polarisation, as counted from the fluorite structure. This quantity wasn't checked against measurements in HfO2 or ZrO2."], "members": [{"member": "n = 0 (Zr32O64)", "r²SCAN+rVV10": -1.62, "r²SCAN": -1.57, "PBEsol": -1.53, "LDA": -1.61}, {"member": "n = 1 (Zr31BaO63)", "r²SCAN+rVV10": -1.51, "r²SCAN": -1.5, "PBEsol": -1.43, "LDA": -1.51}, {"member": "n = 2 (Zr30Ba2O62)", "note": "In every method the polar cell lies 32 to 37% of the way from the pure phase to the tetragonal phase, so its piezoelectric constants can be far from an undistorted one's.", "r²SCAN": -2.08, "PBEsol": -1.97, "LDA": -1.77}]}, {"quantity": "the polar phase's d33 with its plane clamped, in pm/V", "methods_and_checks": ["DFT, for one domain at 0 K, from structures that the learned potential PET-MAD proposed. Each functional has its own relaxations. Signs are for an axis along the polarisation, as counted from the fluorite structure. This quantity wasn't checked against measurements in HfO2 or ZrO2."], "members": [{"member": "n = 0 (Zr32O64)", "r²SCAN+rVV10": -1.13, "r²SCAN": -1.21, "PBEsol": -0.85, "LDA": -0.52}, {"member": "n = 1 (Zr31BaO63)", "r²SCAN+rVV10": -1.57, "r²SCAN": -1.91, "PBEsol": -1.3, "LDA": -0.74}, {"member": "n = 2 (Zr30Ba2O62)", "note": "In every method the polar cell lies 32 to 37% of the way from the pure phase to the tetragonal phase, so its piezoelectric constants can be far from an undistorted one's.", "r²SCAN": 1.56, "PBEsol": 0.55, "LDA": 0.23}]}, {"quantity": "the tetragonal phase's static permittivity normal to the film, with its fourfold axis at about 55° to the film's normal", "methods_and_checks": ["DFT, for one domain at 0 K, from structures that the learned potential PET-MAD proposed. Each functional has its own relaxations. Against measurements, the static permittivity of stress-free cells in r²SCAN+rVV10 had errors of −31 to +145% (8 values) in HfO2 and its alloys and −11 to +27% (6 values) in ZrO2 and its alloys."], "members": [{"member": "n = 0 (Zr32O64)", "r²SCAN+rVV10": 32.8, "r²SCAN": 33.8, "PBEsol": 34.2, "LDA": 31.1}, {"member": "n = 1 (Zr31BaO63)", "note": "In every method the tetragonal cell has distorted with the cell's own period, and only 33 to 44% of the Hf and Zr that could have eight bonds keep them. That can halve its permittivity.", "r²SCAN+rVV10": 28.8, "r²SCAN": 28.9, "PBEsol": 32.8, "LDA": 41.0}, {"member": "n = 2 (Zr30Ba2O62)", "note": "In every method the tetragonal cell has distorted with the cell's own period, and only 22 to 44% of the Hf and Zr that could have eight bonds keep them. That can halve its permittivity.", "r²SCAN+rVV10": 28.9, "r²SCAN": 32.1, "PBEsol": 29.3, "LDA": 27.6}], "agreement": {"margin": 0.3, "all methods": {"on_each_member's_sign": {"agree": 3, "disagree": 0}, "on_each_pair's_order": {"agree": 1, "disagree": 2}}, "r²SCAN against r²SCAN+rVV10": {"on_each_member's_sign": {"agree": 3, "disagree": 0}, "on_each_pair's_order": {"agree": 2, "disagree": 0, "too_close_to_tell": 1}, "mean_difference": 1.43, "mean_absolute_difference_as_percent_of_the_mean_size": 4.8, "mean_absolute_difference_in_changes_between_members_as_percent_of_their_mean_size": 77.5}, "PBEsol against r²SCAN+rVV10": {"on_each_member's_sign": {"agree": 3, "disagree": 0}, "on_each_pair's_order": {"agree": 2, "disagree": 0, "too_close_to_tell": 1}, "mean_difference": 1.93, "mean_absolute_difference_as_percent_of_the_mean_size": 6.4, "mean_absolute_difference_in_changes_between_members_as_percent_of_their_mean_size": 90.0}, "LDA against r²SCAN+rVV10": {"on_each_member's_sign": {"agree": 3, "disagree": 0}, "on_each_pair's_order": {"agree": 1, "disagree": 1, "too_close_to_tell": 1}, "mean_difference": 3.07, "mean_absolute_difference_as_percent_of_the_mean_size": 16.8, "mean_absolute_difference_in_changes_between_members_as_percent_of_their_mean_size": 347.5}}}, {"quantity": "the monoclinic phase's static permittivity normal to the film, with its long axis (when stress-free) at about 55° to the film's normal, its twofold axis at about 55° to the film's normal and the normal within its obtuse angle", "methods_and_checks": ["DFT, for one domain at 0 K, from structures that the learned potential PET-MAD proposed. Each functional has its own relaxations. Against measurements, the static permittivity of stress-free cells in r²SCAN+rVV10 had errors of −31 to +145% (8 values) in HfO2 and its alloys and −11 to +27% (6 values) in ZrO2 and its alloys."], "members": [{"member": "n = 0 (Zr32O64)", "r²SCAN+rVV10": 22.0, "r²SCAN": 22.4, "PBEsol": 22.8, "LDA": 21.4}, {"member": "n = 1 (Zr31BaO63)", "r²SCAN+rVV10": 22.6, "r²SCAN": 23.0, "PBEsol": 23.3, "LDA": 21.8}, {"member": "n = 2 (Zr30Ba2O62)", "r²SCAN+rVV10": 22.6, "r²SCAN": 23.1, "PBEsol": 23.4, "LDA": 21.8}], "agreement": {"margin": 0.2, "all methods": {"on_each_member's_sign": {"agree": 3, "disagree": 0}, "on_each_pair's_order": {"agree": 2, "disagree": 0, "too_close_to_tell": 1}}, "r²SCAN against r²SCAN+rVV10": {"on_each_member's_sign": {"agree": 3, "disagree": 0}, "on_each_pair's_order": {"agree": 2, "disagree": 0, "too_close_to_tell": 1}, "mean_difference": 0.433, "mean_absolute_difference_as_percent_of_the_mean_size": 1.9, "mean_absolute_difference_in_changes_between_members_as_percent_of_their_mean_size": 16.7}, "PBEsol against r²SCAN+rVV10": {"on_each_member's_sign": {"agree": 3, "disagree": 0}, "on_each_pair's_order": {"agree": 2, "disagree": 0, "too_close_to_tell": 1}, "mean_difference": 0.767, "mean_absolute_difference_as_percent_of_the_mean_size": 3.4, "mean_absolute_difference_in_changes_between_members_as_percent_of_their_mean_size": 16.7}, "LDA against r²SCAN+rVV10": {"on_each_member's_sign": {"agree": 3, "disagree": 0}, "on_each_pair's_order": {"agree": 2, "disagree": 0, "too_close_to_tell": 1}, "mean_difference": -0.733, "mean_absolute_difference_as_percent_of_the_mean_size": 3.3, "mean_absolute_difference_in_changes_between_members_as_percent_of_their_mean_size": 33.3}}}]}